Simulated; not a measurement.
{"formula": "La6Ge2Sb3Te", "space_group": "C2/m", "property": "relaxed structure and formation energy", "method": {"name": "r²SCAN+rVV10", "program": "dft"}, "notes": ["A learned potential took the relaxation's first steps, and DFT finished it. No distortion of lower symmetry was looked for, except any that an order of spins or orbitals brings, so the crystal may be unstable against one.", "The values with spin–orbit coupling rest on a further run, with no atom moved. All the others leave it out.", "The hull is built from a list of measured and predicted phases of these elements, in the same method. Most of those were relaxed by a learned potential and then loosely by DFT, which in a few left the potential's cell as it was.", "The states at the Fermi level are averaged over about 0.1 eV.", "A label such as La1 counts that element's sites, in the structure's order.", "The formation energy is relative to double hcp La, diamond Ge, rhombohedral Sb and trigonal Te.", "Our list of phases has no other structure of this formula, so none was compared."], "structure": {"cell": {"a": 19.819, "b": 4.527, "c": 9.124, "beta": 103.19}, "sites": [["La", "4i", 0.1695, 0, 0.5954], ["La", "4i", 0.1701, 0, 0.077], ["La", "4i", 0.494, 0, 0.2417], ["Ge", "4i", 0.3337, 0, 0.1679], ["Sb", "2a", 0, 0, 0], ["Sb", "4i", 0.3373, 0, 0.6663], ["Te", "2c", 0, 0, 0.5]], "relaxed_in": "r²SCAN+rVV10", "before_relaxation": {"source": "a calculated one from the Alexandria database", "space_group": "C2/m", "cell": {"a": 19.851, "b": 4.535, "c": 9.149, "beta": 103.2}, "sites": [["La", "4i", 0.1691, 0, 0.5945], ["La", "4i", 0.1698, 0, 0.0766], ["La", "4i", 0.4943, 0, 0.2425], ["Ge", "4i", 0.3335, 0, 0.1681], ["Sb", "2a", 0, 0, 0], ["Sb", "4i", 0.337, 0, 0.667], ["Te", "2c", 0, 0, 0.5]]}}, "values": {"formation_energy_eV_per_atom": -1.359, "energy_above_hull_meV_per_atom": 61, "cohesive_energy_eV_per_atom": 5.06, "band_gap_eV": 0.0, "states_at_fermi_level_per_eV_per_atom": 0.52, "unenhanced_sommerfeld_coefficient_mJ_per_K2_per_mol_of_atoms": 1.22, "density_g_per_cm3": 6.13, "volume_Å3_per_atom": 33.21, "magnetic_order": "none", "formation_energy_with_spin_orbit_eV_per_atom": -1.364, "band_gap_with_spin_orbit_eV": 0.0, "states_at_fermi_level_with_spin_orbit_per_eV_per_atom": 0.47, "dimensions_of_bonding": 3, "is_polar": false, "nearest_neighbours_Å": {"La–Ge": 3.09, "La–Sb": 3.18, "La–Te": 3.25}, "neighbours": {"La1": "2 Ge at 3.14 Å, 3 Sb (1 at 3.24 and 2 at 3.27 Å) and 1 Te at 3.27 Å", "La2": "3 Ge (1 at 3.16 and 2 at 3.17 Å) and 3 Sb at 3.28 Å", "La3": "1 Ge at 3.09 Å, 3 Sb (2 at 3.18 and 1 at 3.26 Å) and 2 Te at 3.25 Å", "Ge": "6 La at 3.09 to 3.17 Å [octahedron]", "Sb1": "6 La (4 at 3.18 and 2 at 3.28 Å) [octahedron]", "Sb2": "6 La at 3.24 to 3.28 Å [octahedron, angles 86 to 93°]", "Te": "6 La (4 at 3.25 and 2 at 3.27 Å) [TeLa₆ octahedron, angles 87 to 93°]"}, "lowest_mixture_of_other_formulas": [{"formula": "La6Sb5Te", "space_group": "C2/m", "share_of_atoms": 0.6, "formation_energy_eV_per_atom": -1.609, "structure_is_from": "Alexandria"}, {"formula": "LaGe", "space_group": "Cmcm", "share_of_atoms": 0.267, "formation_energy_eV_per_atom": -0.961, "structure_is_from": "the Materials Project"}, {"formula": "La2GeTe", "space_group": "R-3m", "share_of_atoms": 0.133, "formation_energy_eV_per_atom": -1.494, "structure_is_from": "Alexandria"}], "energy_above_that_mixture_meV_per_atom": 61}, "notes_on_the_results": {"notes": ["No lower state came from starting with parallel or opposed spins."], "on_the_method": {"known_error": "On compounds with a large volume per atom in our tests, it missed measured formation enthalpies by 0.06 eV per atom and volumes by 1.7% on average. Its competing phases and elements may have used any of our builds. Put on one zero, their energies agreed within 0.13 meV per atom in nine of ten, but about one magnetic run in fifty ended in another state."}}, "run_times": {"relaxation_and_ground_state": ["The learned potential PET-MAD, first guess at the structure, which DFT may not use (12 atoms): 15 s on 4 vCPUs (Intel Xeon).", "r²SCAN+rVV10 single point (12 atoms, 24 k-points, spin-polarised): 20 s on 4 vCPUs (AMD EPYC).", "r²SCAN+rVV10 single point, 13 runs: from 7 s (12 atoms, 96 k-points, light settings) to 26 s (24 atoms, 60 k-points, spin-polarised, light settings) on 16 vCPUs (AMD EPYC), summing to 3.3 min.", "r²SCAN+rVV10 relaxation (12 atoms, 96 k-points, 5 steps): 13 s on 16 vCPUs (AMD EPYC).", "r²SCAN+rVV10 single point with band energies (12 atoms, 135 k-points, bands at 196 k-points): 28 s on 16 vCPUs (AMD EPYC).", "r²SCAN+rVV10 single point with density of states (12 atoms, 64 k-points, 512-point k-mesh for the density of states): 18 s on 16 vCPUs (AMD EPYC).", "r²SCAN+rVV10+SOC single point with density of states (12 atoms, 64 k-points, 512-point k-mesh for the density of states): 87 s on 16 vCPUs (AMD EPYC).", "Together these used 94 vCPU-minutes."]}}